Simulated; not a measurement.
{"formula": "Mg2SiO4", "space_group": "P-3m1", "property": "point defect", "of": {"defect": "Mg vacancy", "site": ["Mg", "3f", 0.5, 0, 0.5]}, "method": {"name": "r²SCAN supercell at one k-point, searched from several starting structures in PBEsol, corrected for its size, and set against HSE06's band edges", "program": "VASP 6.6.1, with our DFT code for the band edges and the permittivity, and pydefect 0.10.1 for the correction", "known_error": "This sort of defect wasn't checked systematically, but donors' levels deeper than 0.1 eV were 0.4 eV from measured ones on average, and anion vacancies' 0.6 eV, and localised holes were up to 0.8 eV too deep; formation energies were 0.5 eV off for Schottky and Frenkel pairs, nearly all in halides, and a like calculation of neutral oxygen vacancies was 0.8 eV off."}, "notes": ["At a charge of 0 or above, the vacancy's holes can bond the anions around it in many ways. So further starting structures brought those anions together, or moved one towards the empty site. The most promising new structures, if any, were also relaxed in r²SCAN, and count where it finds them clearly lower. A still lower one isn't ruled out.", "The remaining notes are on the crystal's structure and ground state.", "A real form can lie above another if it is made at high pressure or temperature. DFT can also misrank two forms, as r²SCAN puts rutile above anatase, and hcp Co above bcc.", "The gap in r²SCAN is typically 20 to 30% too narrow, by our tests."], "caution": "Some of these results are doubtful; see the notes after them.", "values": {"host_band_gap_eV": 6.67, "stable_charges": null, "transition_levels": [{"charges": "0/-1", "above_valence_band_eV": null, "below_conduction_band_eV": null}, {"charges": "-1/-2", "above_valence_band_eV": 2.85, "below_conduction_band_eV": 3.82, "kind": "hole localised at the defect"}], "formation_energy_with_fermi_level_at_valence_band_top_eV": {"+2": 3.94, "0": null, "-1": 5.32, "-2": 8.17}, "formation_energy_with_fermi_level_in_mid_gap_eV": 1.5, "growth_for_these_energies": {"favours_the_defect": "most", "chemical_potentials_from_elements_at_0_K_eV": {"Mg": -4.8}, "in_equilibrium_with": ["the phases into which the crystal would decompose, in its place", "solid Mg₁₄Si₅O₂₄", "solid MgSiO₃ from the Materials Project", "solid Mg₃₂Si₁₆O₆₃(O₂)"]}, "opposite_growth": {"chemical_potentials_from_elements_at_0_K_eV": {"Mg": -2.67}, "in_equilibrium_with": ["the phases into which the crystal would decompose, in its place", "solid Mg₁₄Si₅O₂₄", "solid MgSiO₃ from the Materials Project", "solid Mg₃₂Si₁₆O₆₃"], "adds_to_formation_energy_eV": 2.13}, "unpaired_electrons": {"-1": 1, "-2": 0}, "capture_of_a_carrier": {"charge_before": -1, "captures": "electron", "zero_phonon_line_eV": 3.82, "relaxation_energy_eV": 1.36, "mean_phonon_energy_meV": 79, "huang_rhys_factor": 17.2, "classical_barrier_to_nonradiative_capture_eV": 1.11, "emission_peak_if_radiative_eV": 2.46, "emission_width_at_300_K_eV": 0.81}}, "structure": {"cell": {"a": 5.939, "c": 4.777}, "sites": [["Mg", "1a", 0, 0, 0], ["Mg", "3f", 0.5, 0, 0.5], ["Si", "2d", "1/3", "2/3", 0.073], ["O", "2d", "1/3", "2/3", 0.735], ["O", "6i", 0.1884, 0.8116, 0.2232]], "relaxed_in": "r²SCAN", "starting_structure": "a calculated one from the Materials Project"}, "ground_state": {"method": "r²SCAN", "program": "our DFT code", "energy_above_hull_meV_per_atom": 66, "magnetic_order": "none"}, "notes_on_the_results": {"notes": ["Charges from +4 to −2 were calculated, in a supercell of 84 atoms whose images lie 9.6 Å apart. There, at one mean-value k-point, away from Γ, VASP relaxed 48 defect structures with PBEsol, and then, with r²SCAN, the best at each charge that the defect held. A relaxation stops, often at its first step in the second functional, once it is predicted to gain under 4 meV more in the first or 8 meV in the second, and that gain is counted. One that runs out of steps may have up to 50 meV left. The size correction (after Kumagai and Oba) uses a static permittivity of 6.7 to 7.9 by axis. Of two sites it is on the one that is lowest at a charge of −2, by 1.92 eV in PBEsol. Its other charges were started only there, and on another site its levels may differ.", "Aligned by the mean electrostatic potential, HSE06's valence-band top lies 0.87 eV below r²SCAN's, and its conduction-band bottom 0.18 eV above r²SCAN's, whose gap is 5.62 eV with the supercell's settings. Unless it is said below, a deep level stays put while those edges move, so its depth changes by that edge's shift.", "At the level (−1/−2) the hole is localised on a single O (one with 2 Mg and 1 Si neighbours). Its energy is taken from the orbital that it empties, in the distorted cell with that orbital filled, since r²SCAN would spread it out, and moves with the valence-band top from r²SCAN to HSE06.", "At a charge of −2, its 6 nearest O (at first 2.05 to 2.09 Å away) move about 0.15 Å outwards. At a charge of +2, one O atom nearby moves 2.0 Å, into the empty site, and then has 2 O at 1.38 to 1.68 Å. At a charge of −1 the defect has the localised hole. 80% of its orbital is on one O, with 7% on another O nearby. The first O's bond to Si, of 1.63 Å, lengthens by 0.10 Å, and its 2 bonds to Mg, of 2.02 to 2.05 Å, lengthen by between 0.14 and 0.21 Å.", "These energies put the crystal 38 meV per atom above its competing phases of other formulas, so it is taken as level with them, which narrows the chemical potentials' range or fixes them.", "At a charge of −1 the defect can capture an electron from the conduction-band bottom, which frees 3.82 eV. The atoms then move, by 1.6 amu^½ Å in mass-weighted distance, and give 1.36 eV to phonons, so the emission peaks at 2.46 eV. Of that relaxation, 0.45 eV is the correction for the cell's size, mostly for the ions' polarisation beyond it. The motion and its forces are only those within the cell. By the forces that set off that motion, the phonons' mean energy is 79 meV, and so the Huang–Rhys factor is 17. That makes the band 0.77 eV wide at half its height in the cold, and 0.81 eV at 300 K. The two states' parabolas cross 1.1 eV up, which is the classical barrier to capture without light. Any error in HSE06's gap passes into these energies. Stiff modes rule the phonons' mean energy, so the Huang–Rhys factor is a lower bound. In our tests in GaN, this method's emission peaks were 0.15 to 0.9 eV too low.", "These further numbers aren't settled. States at a charge of +1 and 0 aren't counted, since this method can't put a further, loosely held hole on the same footing as the trapped first one. If they are counted, then by r²SCAN's own states, at +4, +3, +2, +1, 0, −1 and −2, without the trapped one, (+2/0) lies 0.25 eV above the valence-band top, the metastable (+2/+1) lies 0.46 eV above the valence-band top and (0/−1) lies 1.50 eV above the valence-band top.", "By this method a hole also traps itself in the perfect crystal, by 0.86 eV, so no more than the rest of its depth binds it to the defect. Whether a charge more positive than 0 is stable isn't known, since that turns on an energy that this method can't give.", "These numbers aren't settled, and are only for information. The charges that came out stable are +2, −1 and −2. With the Fermi level at the valence-band top, the formation energy came out at 4.87 eV at a charge of +4 and 5.07 eV or less at 0. A bound isn't a run's energy, but that of the next charge with a weakly bound carrier added. Counted from the valence-band top, the runs put the level (+2/−1) at 0.46 eV.", "O₂ is taken as no richer than at 1000 K and 1 bar, and all else is at 0 K. With the Fermi level less than 2.58 eV below the conduction-band bottom its energy is below zero, so it would form until it had pushed the Fermi level back.", "Only the nearest neighbours are listed, so longer bonds may be left out. HSE06 often makes so wide a gap too narrow, by a few tenths of an eV or, in the widest, by over 2 eV, so levels may lie further from one edge or both than is given, and one just inside the true gap may be missed. The edges' error also passes into the formation energies of charged states, and of those with a shallow or localised carrier.", "The remaining notes are on the crystal's structure and ground state.", "The crystal lies 66 meV per atom above another structure of this formula, a measured one (COD 9014297) in space group Pnma."]}, "run_times": {"this_property": ["Our DFT code, r²SCAN single point (14 atoms, 80 k-points): 6 s on 4 vCPUs (AMD EPYC).", "Our DFT code, HSE06 single point (14 atoms, 48 k-points): 13 s on 16 vCPUs (AMD EPYC).", "Our DFT code, r²SCAN single point with band energies (14 atoms, 150 k-points, bands at 4 k-points): 9 s on 4 vCPUs (AMD EPYC).", "Our DFT code, r²SCAN DFPT Γ-point phonons, permittivity and Born charges with their ground state (14 atoms, 80 k-points, further k-points of its own for the field's response): 19 s on 16 vCPUs (AMD EPYC).", "pydefect, finite-size charge corrections, 52 runs: 2 to 5 s each on 4 vCPUs, summing to 2.5 min.", "Its runs, timed or not, include those on the perfect crystal, and any on an element, but not those behind its hull of competing phases."]}}